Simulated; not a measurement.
{"formula": "YMg3Ni8", "space_group": "R3m", "property": "relaxed structure and formation energy", "method": {"name": "r²SCAN", "program": "dft", "known_error": "On alloys and other crystals with few anions or none in our tests, it missed measured formation enthalpies by 0.05 eV per atom and volumes by 1.5% on average. Its competing phases and elements may have used any of our builds. Put on one zero, their energies agreed within 0.13 meV per atom in nine of ten, but about one magnetic run in fifty ended in another state."}, "notes": ["A learned potential took the relaxation's first steps, and DFT finished it. No distortion of lower symmetry was looked for, except any that an order of spins or orbitals brings, so the crystal may be unstable against one.", "The hull is built from a list of measured and predicted phases of these elements, in the same method. Most of those were relaxed by a learned potential and then loosely by DFT, which in a few left the potential's cell as it was.", "In our tests the cohesive energies of 22 transition metals missed by 0.4 eV per atom on average, and a compound carries its elements' errors in proportion.", "The states at the Fermi level are averaged over about 0.1 eV.", "A label such as Mg1 counts that element's sites, in the structure's order.", "The formation energy is relative to hcp Y (ferromagnetic in r²SCAN, unlike the real metal; the moments lower that metal by about 40 meV per Y atom), hcp Mg and ferromagnetic fcc Ni.", "Our list of phases has no other structure of this formula, so none was compared."], "caution": "Some of these results are doubtful; see the notes after them.", "values": {"formation_energy_eV_per_atom": -0.237, "energy_above_hull_meV_per_atom": 15, "cohesive_energy_eV_per_atom": 4.11, "band_gap_eV": 0.0, "states_at_fermi_level_per_eV_per_atom": 1.01, "unenhanced_sommerfeld_coefficient_mJ_per_K2_per_mol_of_atoms": 2.37, "density_g_per_cm3": 6.52, "volume_Å3_per_atom": 13.4, "magnetic_order": "none", "kind_of_order_is_decided_in_this_method": false, "list_of_orders": [{"order": "parallel spins (0.2 μB on Ni)", "energy_meV_per_magnetic_atom": 0}, {"order": "no moments", "energy_meV_per_magnetic_atom": 3.1}], "dimensions_of_bonding": 3, "is_polar": true, "nearest_neighbours_Å": {"Ni–Ni": 2.39, "Mg–Ni": 2.73, "Y–Ni": 2.84}, "neighbours": {"Y": "12 Ni (3 at 2.84, 6 at 2.85 and 3 at 2.90 Å) and 4 Mg (3 at 3.03 and 1 at 3.05 Å)", "Mg1": "12 Ni (3 at 2.73, 3 at 2.82 and 6 at 2.86 Å), 3 Mg at 2.92 Å and 1 Y at 3.05 Å", "Mg2": "12 Ni (3 at 2.77, 3 at 2.83 and 6 at 2.84 Å) and 4 Mg (1 at 2.86 and 3 at 2.92 Å)", "Mg3": "12 Ni (6 at 2.78, 3 at 2.86 and 3 at 3.03 Å), 1 Mg at 2.86 Å and 3 Y at 3.03 Å", "Ni1": "6 Ni (3 at 2.44 and 3 at 2.48 Å), 3 Y at 2.84 Å and 3 Mg at 2.86 Å [icosahedron]", "Ni2": "6 Ni (3 at 2.39 and 3 at 2.40 Å) and 6 Mg (3 at 2.82 and 3 at 2.83 Å) [icosahedron]", "Ni3": "6 Ni at 2.39 to 2.48 Å, 4 Mg (1 at 2.77, 2 at 2.86 and 1 at 3.03 Å) and 2 Y at 2.85 Å [icosahedron]", "Ni4": "6 Ni (3 at 2.40 and 3 at 2.44 Å), 5 Mg (1 at 2.73, 2 at 2.78 and 2 at 2.84 Å) and 1 Y at 2.90 Å [icosahedron]"}, "lowest_mixture_of_other_formulas": [{"formula": "MgNi2", "space_group": "P6_3/mmc", "share_of_atoms": 0.5, "formation_energy_eV_per_atom": -0.167, "structure_is_from": "the Materials Project"}, {"formula": "YMgNi4", "space_group": "F-43m", "share_of_atoms": 0.5, "formation_energy_eV_per_atom": -0.337, "structure_is_from": "the Materials Project"}], "energy_above_that_mixture_meV_per_atom": 15}, "structure": {"cell": {"a": 4.835, "c": 23.83}, "sites": [["Y", "3a", 0, 0, 0], ["Mg", "3a", 0, 0, 0.1281], ["Mg", "3a", 0, 0, 0.4974], ["Mg", "3a", 0, 0, 0.6175], ["Ni", "3a", 0, 0, 0.311], ["Ni", "3a", 0, 0, 0.8119], ["Ni", "9b", 0.1665, 0.8335, 0.397], ["Ni", "9b", 0.1681, 0.8319, 0.8936]], "relaxed_in": "r²SCAN", "before_relaxation": {"source": "a calculated one from the Alexandria database", "space_group": "R3m", "cell": {"a": 4.893, "c": 23.968}, "sites": [["Y", "3a", 0, 0, 0], ["Mg", "3a", 0, 0, 0.128], ["Mg", "3a", 0, 0, 0.4975], ["Mg", "3a", 0, 0, 0.6177], ["Ni", "3a", 0, 0, 0.3112], ["Ni", "3a", 0, 0, 0.8119], ["Ni", "9b", 0.1664, 0.8336, 0.3967], ["Ni", "9b", 0.168, 0.832, 0.8937]]}}, "notes_on_the_results": {"notes": ["The relaxed crystal is itself among the listed phases, one from Alexandria.", "The magnetic order is undecided, since the lowest states are too close to rank with confidence. One of them has a net moment of 1.9 μB per formula unit, and the values are for another.", "This is the lowest state found from nine collinear starts. The list's distances and energies, per Ni, are from rougher runs with fewer k-points, on the structure relaxed from parallel spins. With the full k-points, and relaxed only where that promised a gain, this state lies 0.1 meV per Ni below parallel spins. Relaxing this order promised next to no gain, so its structure is the one to which the parallel start relaxed."]}, "run_times": {"relaxation_and_ground_state": ["The learned potential PET-OMat, first guess at the structure, which DFT may not use (12 atoms): 8 s on 4 vCPUs (AMD EPYC).", "r²SCAN single point, 12 runs (12 atoms): from 15 s (64 k-points, spin-polarised) to 49 s (256 k-points, spin-polarised, light settings) on 4 vCPUs (AMD EPYC), summing to 6.3 min.", "r²SCAN single point (12 atoms, 500 k-points, spin-polarised): 46 s on 16 vCPUs (Intel Xeon).", "r²SCAN relaxation (12 atoms, 256 k-points, spin-polarised, 5 steps): 22 s on 16 vCPUs (AMD EPYC).", "r²SCAN single point with band energies (12 atoms, 256 k-points, bands at 154 k-points): 16 s on 16 vCPUs (AMD EPYC).", "Together these used 48 vCPU-minutes."]}}